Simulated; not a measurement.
{"formula": "AlTiO3", "space_group": "P1", "property": "piezoelectric response", "method": {"name": "r²SCAN+U (U = 1.4 eV on Ti), from the Berry phases and stresses of strained cells, the Born charges and the vibrations at Γ, at 0 K, with those charges from Berry phases, and with the electronic permittivity in HSE06, in its magnetic order", "program": "dft", "known_error": "In our tests of r²SCAN on three crystals like wurtzite, d₃₃ was 2 to 20% from the measured one, and a soft crystal's coefficients, or those whose electrons' and atoms' parts largely cancel, can be much further off; none of those tests was on a magnet."}, "notes": ["Perturbation theory here doesn't take r²SCAN with spin, so the electronic permittivity, on which k² and g rest in part, is HSE06's. In our tests HSE06's electronic permittivity was 5% below the measured one in MnO, and 7 to 25% below PBEsol+U's in four oxides.", "The coefficients are the independent ones of one domain, in Voigt's notation, with x along a and y in the plane of a and b. e is for a held strain, and d for a free crystal.", "The remaining notes are on the crystal's structure and ground state.", "The crystal's structure is within 0.1 Å of space group P-1.", "r²SCAN+U can choose the wrong magnetic order, or give one to a crystal that really has none.", "A U can give moments to a compound with one d electron that really has none, as it does the metal SrVO₃, and VO₂, whose ions really pair.", "With a U, an order of the d orbitals can distort a crystal far more than it really does."], "structure": {"cell": {"a": 4.926, "b": 4.933, "c": 5.328, "alpha": 63.46, "beta": 63.83, "gamma": 60.2}, "sites": [["Al", "1a", 0, 0, 0], ["Al", "1a", 0.3038, 0.3044, 0.0909], ["Ti", "1a", 0.5147, 0.5011, 0.4851], ["Ti", "1a", 0.7854, 0.8113, 0.6061], ["O", "1a", 0.1069, 0.7061, 0.8117], ["O", "1a", 0.2078, 0.5893, 0.2889], ["O", "1a", 0.3817, 0.0916, 0.8098], ["O", "1a", 0.6009, 0.9258, 0.2712], ["O", "1a", 0.7113, 0.3762, 0.8073], ["O", "1a", 0.9366, 0.199, 0.2771]], "relaxed_in": "r²SCAN+U (U = 1.4 eV on Ti)", "starting_structure": "a calculated one from the Alexandria database"}, "values": {"largest_longitudinal_e_C_per_m2": 0.82, "largest_longitudinal_d_pC_per_N": 2.6, "largest_shear_d_pC_per_N": 4.9, "size_of_hydrostatic_d_pC_per_N": 1.5, "largest_longitudinal_g_mV_m_per_N": 19.4, "largest_thickness_coupling_k2_percent": 1.3, "largest_shear_thickness_coupling_k2_percent": 1.3, "largest_clamped_film_e31f_C_per_m2": 0.65, "largest_harvesting_figure_GPa": 3.3, "e_C_per_m2": {"e11": -0.7, "e12": -0.27, "e13": -0.03, "e14": -0.39, "e15": -0.17, "e16": 0.08, "e21": -0.26, "e22": -0.16, "e23": 0.2, "e24": 0.25, "e25": -0.15, "e26": -0.09, "e31": -0.15, "e32": 0.17, "e33": 0.11, "e34": 0.09, "e35": -0.34, "e36": 0.19}, "d_pC_per_N": {"d11": -2.1, "d12": -0.2, "d13": 0.8, "d14": -4.0, "d15": -1.0, "d16": -0.5, "d21": -0.7, "d22": -0.7, "d23": 1.0, "d24": 2.4, "d25": -1.3, "d26": -0.2, "d31": -0.4, "d32": 0.3, "d33": 0.4, "d34": 1.5, "d35": -2.7, "d36": 2.0}}, "ground_state": {"method": "r²SCAN+U", "program": "dft", "energy_above_hull_meV_per_atom": 33, "magnetic_order": "antiferromagnetic"}, "notes_on_the_results": {"notes": ["Elastic constants, with the atoms free and no field: C₁₁ = 375, C₁₂ = 162, C₁₃ = 147, C₂₂ = 375, C₂₃ = 144, C₃₃ = 387, C₄₄ = 102, C₅₅ = 122 and C₆₆ = 123 GPa, among others.", "The longitudinal e is largest in size along (x, y, z) = (0.92, 0.13, 0.37), at −0.82 C/m². Of that, −0.29 comes from the electrons with the atoms held, and −0.53 from the atoms' shifts.", "A plate's most nearly longitudinal thickness vibration has a coupling k² of up to 1.3%, with the plate's normal along (x, y, z) = (0.94, 0.20, 0.29). Along it, the static permittivity with the cell held is 14.5, and the stiffness against stretching is 390 GPa. A shear thickness vibration's k² is up to 1.3%, with the normal along (x, y, z) = (−0.46, 0.87, 0.20). Its motion is along (x, y, z) = (0.08, −0.26, 0.96), with an e of 0.39 C/m² in size and a stiffness at zero field of 92.5 GPa. The static permittivity along that normal is 13.8.", "In a film that its substrate holds in the plane, the transverse coefficient e₃₁,f, which is the charge on its faces for a stretch in the plane, is up to 0.65 C/m² in size, with the film's normal along (x, y, z) = (−0.06, 0.68, 0.73). With that normal, e₃₁,f is −0.65 C/m² for a stretch along (x, y, z) = (0.75, −0.44, 0.48), against −0.03 for one across that. Of the −0.65, −0.05 comes from the electrons with the atoms held, and −0.60 from the atoms' shifts, to which the vibration at 296 cm⁻¹ (52% Ti, 31% O and 17% Al, by kinetic energy) gives −0.71. The harvesting figure e₃₁,f²/ε is up to 3.3 GPa, with the normal along (x, y, z) = (−0.08, 0.68, 0.73), where the film's relative permittivity is 14.6.", "In size, the largest longitudinal d is 2.6 pC/N, along (x, y, z) = (0.92, 0.21, 0.33). The largest voltage coefficient g of a plate with electrodes on its faces, which is d over the free crystal's permittivity, both along its normal, is 19.4 mV m/N, along (x, y, z) = (0.93, 0.22, 0.28). The largest shear coefficient of any cut is 4.9 pC/N in size, with the field along (x, y, z) = (−0.91, 0.25, 0.31), and the shear in the plane normal to the field. The hydrostatic coefficient, which is the polarisation that an equal pressure on all sides gives, is 1.5 pC/N in size.", "For comparison, the crystal was relaxed again and calculated wholly in PBEsol, with a U of 4 eV on Ti. Its volume there is 0.9% larger. That gives a largest longitudinal e of 0.43 C/m² and d of 1.9 pC/N. That relaxation, and any run in PBEsol with phonons or Berry phases, count in this record's times, but not in its values.", "The remaining notes are on the crystal's structure and ground state.", "The crystal's relaxation began in space group R-3 with 10 atoms in the primitive cell, and didn't keep that symmetry."]}, "run_times": {"this_property": ["r²SCAN+U finite-difference Γ-point phonons with their ground state (20 atoms, 140 k-points, spin-polarised): 86 min on 16 vCPUs (AMD EPYC).", "r²SCAN+U single point with Berry-phase polarisation, 74 runs (20 atoms, spin-polarised): from 2.2 min (210 k-points) to 5.0 min (280 k-points) on 16 vCPUs, summing to 3.8 h.", "HSE06 single point (20 atoms, 48 k-points, spin-polarised): 6.9 min on 16 vCPUs (AMD EPYC).", "HSE06 DFPT permittivity and Born charges with their ground state (20 atoms, 48 k-points, spin-polarised): 52 min on 32 vCPUs (AMD EPYC).", "PBEsol+U single point, 4 runs (20 atoms, spin-polarised): from 15 s (32 k-points, light settings) to 31 s (60 k-points) on 4 vCPUs (AMD EPYC), summing to 88 s.", "PBEsol+U search for the lowest filling of the orbitals, 2 runs (20 atoms, 18 k-points, spin-polarised, light settings): 13 to 85 s each on 4 vCPUs (AMD EPYC).", "PBEsol+U relaxation, 2 runs (20 atoms, spin-polarised): 17 s (200 k-points, 2 steps) and 26 s (60 k-points, 8 steps) on 16 vCPUs (AMD EPYC).", "PBEsol+U single point with band energies, 3 runs (20 atoms, 200 k-points, spin-polarised): from 20 s (bands at 15 k-points) to 39 s (bands at 190 k-points) on 16 vCPUs (AMD EPYC), summing to 81 s.", "PBEsol+U DFPT Γ-point phonons, permittivity and Born charges with their ground state (20 atoms, 72 k-points, 288-point k-mesh for the field's response in a reduced basis, spin-polarised): 57 min on 16 vCPUs (AMD EPYC).", "PBEsol+U single point with Berry-phase polarisation, 13 runs (20 atoms, 100 k-points, spin-polarised): 46 to 82 s each on 16 vCPUs (AMD EPYC), summing to 12 min.", "Together these used 133 vCPU-hours."]}}